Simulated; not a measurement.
{"formula": "Na3SbO3", "space_group": "I-43m", "property": "electric field gradients and quadrupole couplings", "method": {"name": "r²SCAN", "program": "dft", "known_error": "In our tests on 74 crystals, 83 quadrupole couplings of various elements lay typically 10% from the measured ones, and within 25% four times in five, though small ones can be far off."}, "notes": ["The gradients are for atoms at rest. Vzz is the tensor's principal value of largest size. A coupling is the size of eQVzz/h, for the isotope's tabulated quadrupole moment Q (Stone, IAEA, INDC(NDS)-0833, 2021).", "Spin–orbit coupling is left out, which can move the gradients at and beside Sb. In our tests it moved some heavy elements' by next to nothing, and Bi's in Bi₂Se₃ by over half.", "The remaining notes are on the crystal's structure and ground state.", "The gap in r²SCAN is typically 20 to 30% too narrow, by our tests."], "structure": {"cell": {"a": 9.465}, "sites": [["Na", "24g", 0.1216, 0.1216, 0.3972], ["Sb", "8c", 0.3547, 0.3547, 0.3547], ["O", "24g", 0.1304, 0.1304, 0.6486]], "relaxed_in": "r²SCAN", "starting_structure": "a calculated one from the Materials Project"}, "values": {"sites": {"Na": {"Vzz_1e21_V_per_m2": 1.44, "asymmetry": 0.35, "isotope": "23Na", "quadrupole_coupling_size_MHz": 3.62, "highest_NQR_line_MHz": 1.85}, "Sb": {"Vzz_1e21_V_per_m2": -28.2, "asymmetry": 0.0, "Vzz_axis": "along ⟨111⟩", "isotope": "121Sb", "quadrupole_coupling_size_MHz": 371, "highest_NQR_line_MHz": 111}, "O": {"Vzz_1e21_V_per_m2": 7.47, "asymmetry": 0.04, "isotope": "17O", "quadrupole_coupling_size_MHz": 4.63, "highest_NQR_line_MHz": 1.39}}}, "ground_state": {"method": "r²SCAN", "program": "dft", "energy_above_hull_meV_per_atom": 0, "magnetic_order": "none"}, "notes_on_the_results": {"notes": ["Among the atoms of Sb, Vzz lies along 4 different directions.", "By Löwdin's projections, Sb's p orbital along the axis of Vzz holds 0.97 electrons, and the two across it 0.61 each on average. These counts move charge from anions to cations, so they compare only between sites with like neighbours, and to about 0.03 electron. In our tests such counts followed large changes of a gradient, but not always those of about 10%."]}, "run_times": {"this_property": ["r²SCAN single point with electric field gradients (28 atoms, 5×5×5 k-mesh): 20 s on 4 vCPUs (AMD EPYC).", "r²SCAN single point (28 atoms, 5×5×5 k-mesh): 29 s on 4 vCPUs (AMD EPYC).", "Together these used 3.3 vCPU-minutes."]}}